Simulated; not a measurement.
{"formula": "CuIn3P2S2", "space_group": "P-4m2", "property": "relaxed structure and formation energy", "method": {"name": "r²SCAN", "program": "dft", "known_error": "On compounds other than oxides and halides in our tests, it missed measured formation enthalpies by 0.06 eV per atom and volumes by 1.6% on average. Its competing phases and elements may have used any of our builds. Put on one zero, their energies agreed within 0.13 meV per atom in nine of ten, but about one magnetic run in fifty ended in another state."}, "notes": ["A learned potential took the relaxation's first steps, and DFT finished it. No distortion of lower symmetry was looked for, except any that an order of spins or orbitals brings, so the crystal may be unstable against one.", "The hull is built from a list of measured and predicted phases of these elements, in the same method. Most of those were relaxed by a learned potential and then loosely by DFT, which in a few left the potential's cell as it was.", "In our tests the cohesive energies of 22 transition metals missed by 0.4 eV per atom on average, and a compound carries its elements' errors in proportion.", "A label such as In1 counts that element's sites, in the structure's order.", "Our list of phases has no other structure of this formula, so none was compared.", "r²SCAN puts Cu's and Ag's filled d levels too high, so such a compound's gap is typically 0.6 to 1.1 eV too narrow, and can close."], "caution": "Some of these results are doubtful; see the notes after them.", "structure": {"cell": {"a": 4.082, "c": 11.261}, "sites": [["Cu", "1a", 0, 0, 0], ["In", "1d", 0, 0, 0.5], ["In", "2f", 0.5, 0.5, 0.2325], ["P", "2g", 0, 0.5, 0.3658], ["S", "2g", 0, 0.5, 0.8981]], "relaxed_in": "r²SCAN", "before_relaxation": {"source": "a calculated one, made by putting other elements into a structure from the Materials Project or the Crystallography Open Database and relaxing it with the learned potential PET-OMat", "space_group": "P-4m2", "cell": {"a": 4.107, "c": 11.388}, "sites": [["Cu", "1a", 0, 0, 0], ["In", "1d", 0, 0, 0.5], ["In", "2f", 0.5, 0.5, 0.2328], ["P", "2g", 0, 0.5, 0.3656], ["S", "2g", 0, 0.5, 0.899]]}}, "values": {"formation_energy_eV_per_atom": -0.494, "energy_above_hull_meV_per_atom": 15, "cohesive_energy_eV_per_atom": 3.47, "band_gap_eV": 0.29, "gap_is_direct": true, "least_direct_gap_eV": 0.29, "density_g_per_cm3": 4.73, "volume_Å3_per_atom": 23.46, "magnetic_order": "none", "dimensions_of_bonding": 3, "is_polar": false, "nearest_neighbours_Å": {"Cu–S": 2.34, "In–S": 2.52, "In–P": 2.53}, "neighbours": {"Cu": "4 S at 2.34 Å [CuS₄ tetrahedron, angles 104 to 121°]", "In1": "4 P at 2.54 Å [InP₄ tetrahedron]", "In2": "2 S at 2.52 Å and 2 P at 2.53 Å [InS₂P₂ tetrahedron]", "P": "4 In (2 at 2.53 and 2 at 2.54 Å)", "S": "2 Cu at 2.34 Å and 2 In at 2.52 Å"}, "shortest_distances_of_other_pairs_Å": {"Cu–In": 3.9}, "lowest_mixture_of_other_formulas": [{"formula": "InP", "space_group": "F-43m", "share_of_atoms": 0.5, "formation_energy_eV_per_atom": -0.378, "structure_is_from": "the Materials Project"}, {"formula": "CuInS2", "space_group": "I-42d", "share_of_atoms": 0.5, "formation_energy_eV_per_atom": -0.64, "structure_is_from": "the Materials Project"}], "energy_above_that_mixture_meV_per_atom": 15}, "notes_on_the_results": {"notes": ["With a gap as narrow as this crystal's, r²SCAN can put the wrong valley lowest, as it does in Ge.", "Through its 4 S, Cu shares corners with 4 Cu (Cu–S–Cu 121°) and 8 In. Through its 4 P, In1 shares corners with 12 In (In–P–In 107 to 111°). Through its 2 P and 2 S, In2 shares corners with 4 Cu and 8 In (In–P/S–In 107 to 111°).", "The formation energy is relative to fcc Cu, tetragonal In, black P (measured enthalpies usually start from red P or else from white P, which lies higher) and orthorhombic S₈.", "No moments survive from a start with parallel spins.", "The band gap is direct, at Γ."]}, "run_times": {"relaxation_and_ground_state": ["r²SCAN single point, 5 runs (8 atoms): from 5 s (72 k-points, light settings) to 14 s (72 k-points, spin-polarised, light settings) on 4 vCPUs (AMD EPYC), summing to 43 s.", "r²SCAN relaxation (8 atoms, 100 k-points, 5 steps): 23 s on 4 vCPUs (AMD EPYC).", "r²SCAN single point with band energies, 2 runs (8 atoms, 128 k-points): 7 s (bands at 3 k-points) and 24 s (bands at 85 k-points) on 4 vCPUs (AMD EPYC).", "Together these used 6.5 vCPU-minutes."]}}